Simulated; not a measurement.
{"formula": "MgCd2NpO6", "space_group": "P2_1/c", "property": "Bader charges", "method": {"name": "r²SCAN+U (U = 1 eV on Np), with Bader's analysis of the density", "program": "our DFT code", "known_error": "In our tests on over 100 crystals, our DFT code's and VASP's mean charges of an element differed by 0.01 e in the median, and by about 0.3 e at most, in perchlorates, where our DFT code's match a calculation with all the electrons."}, "notes": ["A Bader charge is not an oxidation state: in a salt it's usually smaller, and in an alloy it also counts how the atoms share the space.", "Our own script averages the atoms' charges, and gives any maximum of the density on a bond between two like atoms of a non-metal or metalloid to those atoms.", "The values leave out spin–orbit coupling.", "The remaining notes are on the crystal's structure and ground state.", "The ground state's moments on neptunium are the spins alone, without the orbital moments that spin–orbit coupling brings. The real moments on neptunium, and their order, may be quite different, or they may vanish.", "With spin–orbit coupling a gap in r²SCAN+U is usually too narrow, so it needn't be nearer the real one than the gap without.", "r²SCAN+U can choose the wrong magnetic order, or give one to a crystal that really has none."], "caution": "The crystal's structure or ground state is in some doubt; see the notes after the results.", "structure": {"cell": {"a": 5.463, "b": 5.641, "c": 9.682, "beta": 124.31}, "sites": [["Mg", "2a", 0, 0, 0], ["Cd", "4e", 0.2597, 0.0495, 0.7498], ["Np", "2d", 0.5, 0, 0.5], ["O", "4e", 0.1386, 0.0537, 0.25], ["O", "4e", 0.2497, 0.6918, 0.0579], ["O", "4e", 0.3762, 0.1958, 0.0617]], "relaxed_in": "r²SCAN+U (U = 1 eV on Np)", "starting_structure": "a calculated one from the Alexandria database"}, "values": {"mean_charges_e": {"Mg": 1.77, "Cd": 1.33, "Np": 2.8, "O": -1.2}, "mean_basin_volumes_Å3": {"Mg": 4.7, "Cd": 14.1, "Np": 13.5, "O": 12.8}}, "ground_state": {"method": "r²SCAN+U", "program": "our DFT code", "energy_above_hull_meV_per_atom": 0, "magnetic_order": "ferromagnetic", "kind_of_order_is_decided_in_this_method": false}, "notes_on_the_results": {"notes": ["The remaining notes are on the crystal's structure and ground state.", "The magnetic order is undecided, since the lowest states are too close to rank with confidence."]}, "run_times": {"this_property": ["Our DFT code, r²SCAN+U single point with Bader charges (20 atoms, 200 k-points, spin-polarised): 51 s on 16 vCPUs (Intel Xeon)."]}}